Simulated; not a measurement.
{"formula": "Mg2NiRuGe2", "space_group": "Ibam", "property": "electric field gradients and quadrupole couplings", "method": {"name": "r²SCAN", "program": "our DFT code", "known_error": "In our tests on 74 crystals, 83 quadrupole couplings of various elements lay typically 10% from the measured ones, and within 25% four times in five, though small ones can be far off."}, "notes": ["The gradients are for atoms at rest. Vzz is the tensor's principal value of largest size. A coupling is the size of eQVzz/h, for the isotope's tabulated quadrupole moment Q (Stone, IAEA, INDC(NDS)-0833, 2021).", "The gradient at Ni is less sure than the known error says. In our repeats of gradients over 0.3 × 10²¹ V/m² that passed our other checks, our DFT code's and VASP's sizes differed by over a quarter at 17 of 48 sites of Ni and 12 of 44 of Ir, against 4% of all others."], "caution": "Some of these results are doubtful; see the notes after them.", "values": {"sites": {"Mg": {"Vzz_1e21_V_per_m2": -1.12, "asymmetry": 0.14, "Vzz_axis": "at 14° to its shortest bond (to Ge)", "isotope": "25Mg", "quadrupole_coupling_size_MHz": 5.37, "highest_NQR_line_MHz": 1.6}, "Ni": {"Vzz_1e21_V_per_m2": 0.97, "asymmetry": 0.99, "isotope": "61Ni", "quadrupole_coupling_size_MHz": 3.79, "highest_NQR_line_MHz": 2.18}, "Ru": {"Vzz_1e21_V_per_m2": -6.8, "asymmetry": 0.73, "isotope": "101Ru", "quadrupole_coupling_size_MHz": 75.6, "highest_NQR_line_MHz": 20.9}, "Ge": {"Vzz_1e21_V_per_m2": -4.79, "asymmetry": 0.55, "isotope": "73Ge", "quadrupole_coupling_size_MHz": 22.7, "highest_NQR_line_MHz": 3.69}}}, "structure": {"cell": {"a": 5.604, "b": 12.036, "c": 5.847}, "sites": [["Mg", "8j", 0.247, 0.1573, 0], ["Ni", "4a", 0, 0, 0.25], ["Ru", "4b", 0.5, 0, 0.25], ["Ge", "8j", 0.2467, 0.886, 0]], "relaxed_in": "r²SCAN", "starting_structure": "a calculated one from the Alexandria database"}, "ground_state": {"method": "r²SCAN", "program": "our DFT code", "energy_above_hull_meV_per_atom": 8, "magnetic_order": "none"}, "notes_on_the_results": {"notes": ["Among the atoms of Mg, Vzz lies along 2 different directions.", "At Ni, Ru and Ge, a coarser mesh of k-points may change the gradient by up to a quarter, or by 0.04 × 10²¹ V/m² where it is small.", "Where the asymmetry is near 1, Vzz's sign and axis say little."]}, "run_times": {"this_property": ["Our DFT code, r²SCAN single point with electric field gradients (12 atoms, 972 k-points): 20 s on 16 vCPUs (AMD EPYC).", "Our DFT code, r²SCAN single point with electric field gradients (12 atoms, 432 k-points): 37 s on 4 vCPUs (AMD EPYC).", "Together these used 7.8 vCPU-minutes."]}}